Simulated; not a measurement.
{"formula": "YbCo6Ge6", "space_group": "P6/mmm", "property": "phonon-limited electrical resistivity", "method": {"name": "An attempt at harmonic phonons and their coupling to the electrons by linear response in r²SCAN, without spin–orbit coupling", "program": "dft", "known_error": "In our tests, several metals that have been made had an imaginary phonon in PBEsol, and of the 48 that didn't, three had one in r²SCAN."}, "notes": ["The run wasn't on the structure given, but on the one to which it relaxes again in r²SCAN without moments.", "The remaining notes are on the crystal's structure and ground state.", "r²SCAN binds trivalent Yb too weakly, by about 0.6 eV for each Yb atom beyond its usual error, and divalent YbCl₂ by 0.4, in our tests against measurement. It also puts Yb's filled 4f levels too high, which narrows the gap of a compound of divalent Yb or closes it. r²SCAN puts the magnetic metals Cr, Fe and Co too low in energy beside many of their compounds, so one that has been made can seem unstable, most of all where that element is among its competing phases.", "A non-collinear magnetic order, of which none was calculated, may be lower.", "r²SCAN can give a metal moments that are too large, or that the real one lacks, and can choose the wrong order."], "caution": "The crystal's structure or ground state is in some doubt; see the notes after the results.", "values": {"resistivity_300K_microohm_cm": null}, "structure": {"cell": {"a": 5.063, "c": 7.847}, "sites": [["Yb", "1a", 0, 0, 0], ["Co", "6i", 0.5, 0, 0.2517], ["Ge", "2c", "1/3", "2/3", 0], ["Ge", "2d", "1/3", "2/3", 0.5], ["Ge", "2e", 0, 0, 0.3444]], "relaxed_in": "r²SCAN", "starting_structure": "a calculated one from the Materials Project"}, "ground_state": {"method": "r²SCAN", "program": "dft", "energy_above_hull_meV_per_atom": 62, "magnetic_order": "antiferromagnetic"}, "notes_on_the_results": {"notes": ["No value is given. The ground state has moments, which a run in PBEsol didn't keep, and this calculation is of the crystal without them. r²SCAN treats the f electrons of Yb as ordinary band electrons, which is wrong where they are nearly localised. Semilocal functionals put Yb's filled 4f levels too high, which makes metals of some of its compounds that are really insulators, and this may be one.", "In r²SCAN it has an imaginary harmonic phonon, of 11.3i meV at Γ. The crystal may distort, or be held by its atoms' own motion, or the functional may be wrong. In that phonon, Co has 100% of the atoms' mean square displacement. That displacement is 100% in the plane of a and b. Of the mean square motion between Co and its nearest neighbours (Ge and Co), 10% is along the bonds and the rest across them.", "The remaining notes are on the crystal's structure and ground state.", "In its magnetic order, a distortion strains the crystal by up to 1.0% and shifts atoms by up to 0.01 Å, which is averaged out in the structure that is given.", "Spin–orbit coupling takes the ground state's density of states at the Fermi level from 0.50 to 0.71 per eV per atom. So large a change may come from a sharp peak, and is then unreliable."]}, "run_times": {"this_property": ["r²SCAN single point, 2 runs (13 atoms): 6 s (75 k-points) and 16 s (700 k-points) on 4 vCPUs (Intel Xeon).", "r²SCAN relaxation (13 atoms, 320 k-points, 6 steps): 9 s on 16 vCPUs (Intel Xeon).", "r²SCAN DFPT electron–phonon coupling with its ground state, Boltzmann resistivity and Eliashberg equations, stopped early after an imaginary phonon (13 atoms, 144 k-points, 18-point q-mesh): 8.4 min on 60 vCPUs (Intel Xeon).", "Together these used 8.5 vCPU-hours."]}}